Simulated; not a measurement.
{"formula": "Eu2Mn5Al12", "space_group": "R-3m", "property": "relaxed structure and formation energy", "method": {"name": "r²SCAN", "program": "dft", "known_error": "On magnetic metals in our tests, it missed measured formation enthalpies by 0.08 eV per atom and volumes by 2% on average. Its competing phases and elements may have used one too. Put on one zero, their energies agreed within 0.13 meV per atom in nine of ten, but about one magnetic run in fifty ended in another state."}, "notes": ["A learned potential took the relaxation's first steps, and DFT finished it. No distortion of lower symmetry was looked for, except any that an order of spins or orbitals brings, so the crystal may be unstable against one.", "The hull is built from a list of measured and predicted phases of these elements, in the same method. Most of those were relaxed by a learned potential and then loosely by DFT, which in a few left the potential's cell as it was.", "In our tests the cohesive energies of 22 transition metals missed by 0.4 eV per atom on average, and a compound carries its elements' errors in proportion.", "The states at the Fermi level are averaged over about 0.1 eV.", "A label such as Mn1 counts that element's sites, in the structure's order.", "Our list of phases has no other structure of this formula, so none was compared.", "r²SCAN puts Eu's filled 4f levels too high, which narrows the gap of a compound of divalent Eu or closes it, and its volume can be 5% too small.", "r²SCAN can give a metal moments that are too large, or that the real one lacks, and can choose the wrong order."], "caution": "Some of these results are doubtful; see the notes after them.", "structure": {"cell": {"a": 9.122, "c": 13.348}, "sites": [["Eu", "6c", 0, 0, 0.3459], ["Mn", "6c", 0, 0, 0.0989], ["Mn", "9d", 0.5, 0, 0.5], ["Al", "18f", 0.285, 0, 0], ["Al", "18h", 0.1574, 0.8426, 0.1827]], "relaxed_in": "r²SCAN", "before_relaxation": {"source": "a calculated one from the Materials Project", "space_group": "R-3m", "cell": {"a": 9.099, "c": 13.108}, "sites": [["Eu", "6c", 0, 0, 0.3429], ["Mn", "6c", 0, 0, 0.0976], ["Mn", "9d", 0.5, 0, 0.5], ["Al", "18f", 0.2824, 0, 0], ["Al", "18h", 0.1523, 0.8477, 0.1836]]}}, "values": {"formation_energy_eV_per_atom": -0.316, "energy_above_hull_meV_per_atom": 19, "cohesive_energy_eV_per_atom": 3.66, "band_gap_eV": 0.0, "states_at_fermi_level_per_eV_per_atom": 0.46, "unenhanced_sommerfeld_coefficient_mJ_per_K2_per_mol_of_atoms": 1.08, "density_g_per_cm3": 4.67, "volume_Å3_per_atom": 16.87, "magnetic_order": "ferrimagnetic", "kind_of_order_is_decided_in_this_method": false, "net_moment_μB_per_formula_unit": 21.78, "dimensions_of_bonding": 3, "is_polar": false, "nearest_neighbours_Å": {"Mn–Al": 2.57, "Al–Al": 2.6, "Mn–Mn": 2.64, "Eu–Al": 3.29}, "neighbours": {"Eu": "15 Al at 3.29 to 3.59 Å, 4 Mn (1 at 3.30 and 3 at 3.56 Å) and 1 Eu at 4.11 Å", "Mn1": "4 Mn (1 at 2.64 and 3 at 2.78 Å), 9 Al (3 at 2.73 and 6 at 2.92 Å) and 1 Eu at 3.30 Å", "Mn2": "8 Al (4 at 2.57 and 4 at 2.60 Å), 2 Mn at 2.78 Å and 2 Eu at 3.56 Å [icosahedron]", "Al1": "6 Al (2 at 2.60, 2 at 2.77 and 2 at 2.81 Å), 4 Mn (2 at 2.60 and 2 at 2.92 Å) and 2 Eu at 3.29 Å [distorted icosahedron]", "Al2": "3 Mn (2 at 2.57 and 1 at 2.73 Å), 6 Al (2 at 2.77 and 4 at 2.81 Å) and 3 Eu (1 at 3.31, 1 at 3.34 and 1 at 3.59 Å)"}, "lowest_mixture_of_other_formulas": [{"formula": "Mn3Al5", "space_group": "I4/mmm", "share_of_atoms": 0.632, "formation_energy_eV_per_atom": -0.283, "structure_is_from": "Alexandria"}, {"formula": "EuAl2", "space_group": "Fd-3m", "share_of_atoms": 0.316, "formation_energy_eV_per_atom": -0.442, "structure_is_from": "the Materials Project"}, {"formula": "MnAl", "space_group": "P4/mmm", "share_of_atoms": 0.053, "formation_energy_eV_per_atom": -0.324, "structure_is_from": "the Materials Project"}], "energy_above_that_mixture_meV_per_atom": 19}, "notes_on_the_results": {"notes": ["The formation energy is relative to distorted bcc Eu (antiferromagnetic in r²SCAN), antiferromagnetic δ-Mn (lower in r²SCAN than its usual form) and fcc Al.", "The relaxed crystal is itself among the listed phases, one from the Materials Project, and the Materials Project or the COD lists a sample in its space group.", "The magnetic order is undecided, since the lowest states are too close to rank with confidence.", "In its magnetic order, a distortion shifts atoms by up to 0.08 Å, which is averaged out in the structure that is given."]}, "run_times": {"relaxation_and_ground_state": ["r²SCAN single point (19 atoms, 32 k-points, spin-polarised): 14 s on 4 vCPUs (AMD EPYC).", "r²SCAN single point, 31 runs (spin-polarised): from 9 s (19 atoms, 175 k-points, light settings) to 40 s (38 atoms, 200 k-points) on 16 vCPUs (AMD EPYC), summing to 11 min.", "r²SCAN relaxation, 5 runs (spin-polarised): from 18 s (19 atoms, 112 k-points, 6 steps) to 32 s (19 atoms, 112 k-points, 5 steps) on 16 vCPUs (AMD EPYC), summing to 2.2 min.", "r²SCAN single point with band energies (19 atoms, 400 k-points, bands at 95 k-points, spin-polarised): 74 s on 16 vCPUs (AMD EPYC).", "Together these used 3.8 vCPU-hours."]}}